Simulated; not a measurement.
{"formula": "NbCo6Al5", "space_group": "Cmmm", "property": "orbital make-up of the electronic states", "method": {"name": "r²SCAN, with Löwdin's projections of the states", "program": "our DFT code", "known_error": "In our tests on 61 crystals, our DFT code and VASP agreed within 0.05 eV on a centre and 1 point on a share nine times in ten, but another choice of orbitals often changes a share by 10 to 60% of itself, and typically moves a centre by 0.1 eV, or by 0.3 for an early metal's d and 0.7 for a metal's p."}, "notes": ["Our DFT code projects the states on free atoms' orbitals, made orthogonal by Löwdin's method, and our own script averages over energy, so counts and shares are approximate.", "A shell's centre is the mean energy of the middle 80% of its filled states, over all its element's atoms, and its marks are the means around their 10% and 90% points. Its count includes its share of the bonds, so a formally empty shell has one too.", "Energies are from the Fermi level, and states are counted down to −12 eV, or −17 for Nb 4d and Al 3p. A shell may have gaps between its marks, so its centre is a mean and needn't be a level. Weight in a distant band can pull a mark far out, and the centre too.", "Densities of states are of both spins, and are converged to about 5%, except beside narrow peaks and in dips. Those at the Fermi level are averaged over about 0.1 eV, so beside a steep edge they take in its tail.", "The rest of the states lies in shells that aren't named, such as most elements' outer s, or in no orbital, as between the atoms. Most metals' empty p shells aren't projected on, so their neighbours' counts and shares take in part of that weight.", "The remaining notes are on the crystal's structure and ground state.", "r²SCAN puts the magnetic metals Cr, Fe and Co too low in energy beside many of their compounds, so one that has been made can seem unstable, most of all where that element is among its competing phases.", "r²SCAN can give a metal moments that are too large, or that the real one lacks, and can choose the wrong order."], "structure": {"cell": {"a": 4.118, "b": 12.365, "c": 5.672}, "sites": [["Nb", "2a", 0, 0, 0], ["Co", "4l", 0, 0.5, 0.2537], ["Co", "8n", 0, 0.1671, 0.2528], ["Al", "2d", 0, 0, 0.5], ["Al", "4i", 0, 0.3303, 0], ["Al", "4j", 0, 0.3333, 0.5]], "relaxed_in": "r²SCAN", "starting_structure": "a calculated one from the Alexandria database"}, "values": {"filled_shells": {"Nb 4d": {"electrons_per_atom": 4.3, "centre_eV": -3.49, "lower_mark_eV": -5.9, "upper_mark_eV": -1.5}, "Co 3d": {"electrons_per_atom": 8.0, "centre_eV": -2.26, "lower_mark_eV": -4.1, "upper_mark_eV": -1.1}, "Al 3p": {"electrons_per_atom": 2.4, "centre_eV": -4.25, "lower_mark_eV": -7.9, "upper_mark_eV": -1.5}}, "states_at_the_fermi_level_per_eV_per_atom": 0.34, "mean_states_per_eV_per_atom_in_ranges_from_the_fermi_level": {"−1.5 to 0 eV": 0.78, "−0.3 to 0 eV": 0.3, "0 to 0.3 eV": 0.33, "0 to 1.5 eV": 0.54}, "shares_at_the_fermi_level_percent": {"Co 3d": 56, "Al 3p": 18, "Nb 4d": 13, "the rest": 13}, "states_at_the_fermi_level_per_eV_per_atom_of_its_element": {"Nb 4d": 0.54, "Co 3d": 0.38, "Al 3p": 0.15}}, "ground_state": {"method": "r²SCAN", "program": "our DFT code", "energy_above_hull_meV_per_atom": 39, "magnetic_order": "antiferromagnetic"}, "notes_on_the_results": {"notes": ["Within 1.5 eV of the Fermi level the density of states, per eV and atom and averaged over about 0.1 eV, is highest (2.12) at the lower end of that range. Within 1.5 eV of the Fermi level it is lowest (0.27) at −0.40 eV."]}, "run_times": {"this_property": ["Our DFT code, r²SCAN single point with density of states (12 atoms, 486 k-points, 3,468-point k-mesh for the density of states, spin-polarised): 2.9 min on 16 vCPUs (AMD EPYC)."]}}